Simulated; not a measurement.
{"material": "amorphous SiO₂/largely crystalline HfO₂ with an oxide layer of 75% Nb and 25% Ba", "family": "dipole layers between amorphous silica and largely crystalline hafnia", "design": {"dopant": "Nb", "codopant": "Ba", "share": 25}, "added_cations_1e14_per_cm2": {"Ba": 1.81, "Nb": 5.44}, "method": "Learned potentials made this structure. NEP89 quenched the two films, and PET-MAD relaxed them, and then, with every mass set to 25 u, melted the middle of the stack at 5000 K, held it at 3200 K for 4.5 ps, cooled it to 1400 K in 9 ps and then to 100 K, and relaxed it. r²SCAN at 500 eV (PAW, Γ point, dipole correction) then relaxed it for up to 12 steps, towards 0.12 eV/Å. Atoms tagged 0 stayed where the potentials put them, and those tagged 2 moved as one body. The undoped stacks' and crystalline oxides' values were calculated beforehand in the DFT code, with the same PAW files. A threshold shift is the vacuum step of a blank, which is the same stack with a layer of HfO₂, less this stack's.", "check_against_measurements": "This method missed its check: for six elements, differences between mean shifts were 0.32 V off, where 0.25 was allowed and predicting no change gives 0.44. That supports a large change's direction, and not its size. The other quantities are unchecked. No measured shift was compared for Ba. No measured shift was compared for Nb.", "limits": "There is no silicon channel, gate metal or fixed charge, and the layer was put at the interface by hand. The potentials have no explicit long-range electrostatics. PET-MAD's energies favour large dipoles more than r²SCAN's do, so it probably exaggerates differences between layers. The slab's free faces can set its gap. The melt's height is fixed by an assumed volume for each oxide, which the added thickness mostly repeats.", "note": "This is one small glass. Its step scatters from glass to glass by 0.6 to 1.2 V, depending on the layer, so only the mean of many is a prediction. A state's shares are as the DFT code divides it among the atoms, and another division would give other shares.", "zero_of_the_shifts": "The blank only adds HfO₂ to HfO₂, which should shift nothing, yet its vacuum step lies 0.26 ± 0.05 V from that of the stack with no layer, for an unknown cause. So the zero of these shifts is unsure by about that much, and those from the blank were mostly more negative than the measured ones.", "threshold_shift_of_all_cells_V": {"mean": -0.672, "standard_error": 0.066, "cells": 127, "mean_from_the_stack_with_no_layer": -0.406}, "r2SCAN": {"vacuum_step_hafnia_less_silica_eV": -0.68, "slab_gap_eV": 2.736, "highest_filled_state_shares": {"O": 0.95, "Si": 0.0, "Hf": 0.05, "Ba": 0.0, "Nb": 0.0}, "lowest_empty_state_shares": {"O": 0.32, "Si": 0.01, "Hf": 0.01, "Ba": 0.0, "Nb": 0.66}, "threshold_shift_V": -1.097, "largest_force_left_eV_per_angstrom": 0.088, "dopants": {"Ba": {"effective_coordination_number": 6.62, "oxygen_bond_angstrom": 2.759, "share_of_its_oxygens_on_Si": 0.56, "share_of_its_oxygens_on_Hf": 0.38}, "Nb": {"effective_coordination_number": 4.69, "oxygen_bond_angstrom": 1.926, "share_of_its_oxygens_on_Si": 0.37, "share_of_its_oxygens_on_Hf": 0.52}}, "Si_O_Si_bridges": 41, "oxygens_on_one_Si": 14, "O_O_bonds": 0}, "structure_from_the_learned_potentials": {"cell_angstrom": [10.5, 10.5, 30.0], "elements": "O O Si O Si Si Si O O O O Si O O O O O O O Si O Si O Si O Si Si O O Si O Si O O O O O Si O O Si O Si Si O O Si O O O O Si Si O O O Si O Si O O O O O O O O Si O Si Si O O O O O Hf O O Hf Hf Hf O O Hf O O O O O Hf O O Hf Hf Hf Hf O O O O O Hf O Hf O O O Hf O O O O O O O Hf Hf Hf Hf Hf O Hf Hf O O O O O O Hf O O Hf O O O Hf O O Hf O O O O O O Ba Nb Nb O O O O O O Ba Nb Nb O O O O O O Nb O Nb O", "tags": "1010111001001001011010101001001001000011101110100000010011100111011000101121211111112112222112121211112112212112222211111121211111112111122111111111111111111111111111111", "positions_angstrom": [[3.738, 0.75, 12.747], [4.858, 1.587, 7.65], [4.958, 6.817, 9.531], [4.294, 5.002, 6.728], [0.683, 4.105, 11.341], [3.16, 0.402, 11.236], [4.718, 4.686, 17.307], [9.667, 4.363, 6.133], [8.791, 8.791, 8.276], [1.962, 5.024, 11.443], [9.619, 6.216, 7.796], [8.195, 3.984, 6.753], [4.156, 5.856, 10.499], [8.882, 0.385, 5.181], [7.023, 5.058, 6.397], [10.418, 4.188, 9.9], [2.601, 3.229, 5.917], [1.595, 10.486, 11.375], [3.912, 9.543, 10.79], [2.325, 1.642, 6.017], [3.703, 6.075, 13.095], [7.65, 1.052, 6.027], [0.408, 0.498, 13.651], [9.894, 7.629, 8.532], [6.37, 10.46, 10.81], [5.708, 5.776, 6.985], [1.197, 8.036, 6.256], [8.828, 6.826, 12.544], [0.794, 8.129, 7.854], [0.125, 5.529, 6.702], [5.778, 7.856, 10.472], [8.999, 10.402, 8.282], [2.305, 1.253, 7.621], [0.721, 10.173, 17.494], [0.942, 1.291, 5.275], [7.701, 0.554, 7.579], [5.988, 5.991, 8.573], [3.509, 1.893, 8.527], [5.414, 9.124, 12.928], [6.118, 8.13, 19.001], [8.564, 5.234, 12.356], [0.524, 9.231, 5.404], [5.402, 9.201, 11.288], [1.098, 9.799, 12.756], [0.871, 2.57, 11.832], [8.339, 3.732, 8.35], [3.564, 5.053, 11.746], [3.242, 3.494, 8.537], [4.696, 9.592, 7.093], [5.389, 7.23, 6.323], [7.774, 2.646, 5.974], [4.857, 0.524, 6.392], [4.173, 8.086, 7.001], [10.056, 4.585, 12.451], [3.883, 7.493, 8.495], [3.593, 0.827, 5.408], [8.804, 3.869, 9.914], [1.728, 7.57, 18.136], [9.461, 7.89, 11.498], [1.544, 5.079, 7.362], [6.196, 0.616, 5.494], [8.42, 0.481, 12.454], [8.035, 5.043, 10.813], [10.095, 7.357, 10.128], [0.556, 6.672, 5.636], [8.975, 0.35, 9.834], [4.264, 3.712, 12.093], [10.387, 0.167, 5.761], [2.803, 8.039, 6.14], [2.924, 4.26, 7.132], [7.967, 10.38, 11.02], [10.269, 0.291, 7.372], [8.26, 4.311, 18.106], [8.59, 1.08, 22.006], [6.098, 4.516, 22.995], [5.716, 5.514, 18.207], [1.823, 6.262, 23.972], [5.071, 6.225, 21.513], [3.222, 2.928, 15.767], [1.914, 6.148, 19.752], [7.221, 6.745, 18.201], [3.953, 1.323, 17.061], [8.532, 0.962, 18.112], [8.513, 8.072, 21.961], [9.508, 1.014, 23.75], [5.036, 2.783, 21.56], [3.358, 0.836, 20.208], [6.096, 1.016, 23.002], [8.294, 2.763, 24.096], [3.153, 8.014, 23.933], [6.986, 6.268, 22.377], [1.97, 6.073, 15.537], [10.06, 8.211, 16.023], [1.823, 9.76, 23.975], [4.009, 7.993, 22.079], [6.987, 2.765, 22.377], [1.877, 2.312, 20.121], [8.292, 6.258, 24.092], [7.836, 6.225, 20.215], [9.335, 7.204, 18.243], [5.724, 0.891, 18.179], [0.018, 5.732, 20.417], [9.51, 4.514, 23.737], [5.025, 0.532, 15.323], [5.25, 9.784, 19.42], [3.149, 1.012, 23.923], [0.072, 2.756, 23.034], [0.774, 0.505, 20.134], [6.987, 9.766, 22.38], [8.48, 4.424, 21.967], [2.587, 6.318, 22.028], [8.292, 9.76, 24.103], [0.071, 6.261, 23.036], [0.07, 9.76, 23.045], [6.096, 8.016, 23.004], [0.783, 4.509, 24.81], [4.028, 4.53, 22.029], [4.071, 0.988, 22.155], [0.441, 6.673, 16.925], [9.073, 4.341, 19.932], [7.126, 2.43, 18.069], [10.331, 2.773, 19.974], [9.508, 8.014, 23.746], [9.596, 7.577, 20.306], [3.151, 4.516, 23.922], [2.29, 9.074, 13.546], [3.542, 8.3, 20.06], [2.686, 9.747, 22.204], [5.173, 3.127, 17.448], [9.173, 2.717, 14.098], [1.759, 3.767, 16.811], [5.071, 9.737, 21.518], [0.783, 1.014, 24.819], [9.171, 0.875, 20.053], [7.655, 6.087, 16.134], [7.176, 10.297, 20.408], [0.829, 5.056, 18.213], [1.822, 2.761, 23.97], [0.782, 8.008, 24.817], [4.253, 8.189, 15.174], [2.015, 9.498, 19.336], [2.768, 4.353, 20.323], [7.626, 2.684, 20.116], [2.53, 2.583, 22.089], [8.653, 2.648, 11.016], [9.238, 0.024, 15.765], [0.466, 2.263, 16.203], [5.386, 2.868, 14.006], [3.643, 6.461, 14.895], [9.68, 1.978, 12.614], [2.562, 0.251, 15.517], [3.558, 10.055, 18.031], [7.715, 4.806, 13.665], [1.002, 8.037, 20.481], [3.214, 5.009, 17.706], [10.218, 4.85, 15.894], [7.716, 8.611, 14.413], [3.941, 9.952, 14.249], [0.605, 0.524, 15.82], [10.476, 8.702, 12.422], [2.373, 2.322, 18.138], [4.86, 5.249, 15.696], [7.514, 8.678, 16.991], [3.436, 1.462, 10.069], [7.432, 3.004, 16.069], [9.147, 9.38, 17.388], [8.173, 8.786, 11.203], [8.411, 4.504, 15.582], [9.384, 9.404, 19.36]]}, "structure_after_r2SCAN": {"cell_angstrom": [10.5, 10.5, 30.0], "elements": "O O Si O Si Si Si O O O O Si O O O O O O O Si O Si O Si O Si Si O O Si O Si O O O O O Si O O Si O Si Si O O Si O O O O Si Si O O O Si O Si O O O O O O O O Si O Si Si O O O O O Hf O O Hf Hf Hf O O Hf O O O O O Hf O O Hf Hf Hf Hf O O O O O Hf O Hf O O O Hf O O O O O O O Hf Hf Hf Hf Hf O Hf Hf O O O O O O Hf O O Hf O O O Hf O O Hf O O O O O O Ba Nb Nb O O O O O O Ba Nb Nb O O O O O O Nb O Nb O", "tags": "1010111001001001011010101001001001000011101110100000010011100111011000101121211111112112222112121211112112212112222211111121211111112111122111111111111111111111111111111", "positions_angstrom": [[3.68, 0.703, 12.652], [4.858, 1.587, 7.65], [4.963, 6.818, 9.515], [4.294, 5.002, 6.728], [0.688, 4.148, 11.303], [3.124, 0.349, 11.152], [4.764, 4.612, 17.172], [9.667, 4.363, 6.133], [8.791, 8.791, 8.276], [1.966, 5.07, 11.425], [9.619, 6.216, 7.796], [8.195, 3.984, 6.753], [4.167, 5.834, 10.444], [8.882, 0.385, 5.181], [7.023, 5.058, 6.397], [10.424, 4.228, 9.861], [2.601, 3.229, 5.917], [1.571, 10.374, 11.256], [3.927, 9.537, 10.66], [2.325, 1.642, 6.017], [3.848, 6.007, 13.001], [7.65, 1.052, 6.027], [0.461, 0.457, 13.518], [9.894, 7.629, 8.532], [6.39, 10.482, 10.69], [5.708, 5.776, 6.985], [1.197, 8.036, 6.256], [8.732, 6.807, 12.5], [0.794, 8.129, 7.854], [0.125, 5.529, 6.702], [5.81, 7.861, 10.415], [8.999, 10.402, 8.282], [2.305, 1.253, 7.621], [0.734, 10.125, 17.341], [0.942, 1.291, 5.275], [7.701, 0.554, 7.579], [5.988, 5.991, 8.573], [3.509, 1.893, 8.527], [5.428, 9.161, 12.803], [6.058, 8.023, 18.707], [8.54, 5.201, 12.331], [0.524, 9.231, 5.404], [5.418, 9.23, 11.174], [1.111, 9.708, 12.664], [0.89, 2.598, 11.747], [8.339, 3.732, 8.35], [3.573, 5.005, 11.666], [3.242, 3.494, 8.537], [4.696, 9.592, 7.093], [5.389, 7.23, 6.323], [7.774, 2.646, 5.974], [4.857, 0.524, 6.392], [4.173, 8.086, 7.001], [10.075, 4.659, 12.395], [3.883, 7.493, 8.495], [3.593, 0.827, 5.408], [8.82, 3.87, 9.9], [1.74, 7.519, 17.886], [9.417, 7.857, 11.48], [1.544, 5.079, 7.362], [6.196, 0.616, 5.494], [8.386, 0.496, 12.43], [8.015, 5.013, 10.782], [10.075, 7.34, 10.118], [0.556, 6.672, 5.636], [9.02, 0.349, 9.829], [4.209, 3.619, 11.933], [10.387, 0.167, 5.761], [2.803, 8.039, 6.14], [2.924, 4.26, 7.132], [7.972, 10.397, 10.989], [10.269, 0.291, 7.372], [8.424, 4.154, 17.72], [8.581, 1.009, 21.73], [6.105, 4.432, 22.715], [5.856, 5.33, 18.065], [1.83, 6.178, 23.692], [5.092, 6.139, 21.23], [3.244, 2.913, 15.54], [1.955, 6.059, 19.469], [7.238, 6.707, 17.948], [3.939, 1.271, 16.873], [8.556, 0.852, 17.874], [8.512, 7.971, 21.685], [9.515, 0.929, 23.47], [5.058, 2.698, 21.271], [3.364, 0.766, 19.943], [6.103, 0.931, 22.723], [8.301, 2.679, 23.817], [3.159, 7.93, 23.654], [6.993, 6.184, 22.097], [2.043, 6.049, 15.341], [10.098, 8.202, 15.798], [1.83, 9.675, 23.696], [4.028, 7.903, 21.819], [6.993, 2.68, 22.098], [1.889, 2.25, 19.881], [8.299, 6.174, 23.812], [7.879, 6.135, 19.906], [9.363, 7.17, 18.0], [5.742, 0.772, 17.909], [0.043, 5.629, 20.151], [9.517, 4.43, 23.457], [5.044, 0.518, 15.154], [5.239, 9.691, 19.164], [3.155, 0.927, 23.643], [0.078, 2.672, 22.754], [0.784, 0.447, 19.937], [6.993, 9.681, 22.1], [8.492, 4.346, 21.679], [2.61, 6.228, 21.759], [8.298, 9.675, 23.823], [0.077, 6.177, 22.756], [0.077, 9.675, 22.765], [6.102, 7.931, 22.724], [0.79, 4.425, 24.53], [4.043, 4.444, 21.763], [4.088, 0.906, 21.891], [0.469, 6.642, 16.661], [9.099, 4.26, 19.64], [7.112, 2.286, 17.796], [10.352, 2.707, 19.7], [9.515, 7.93, 23.466], [9.637, 7.48, 20.058], [3.157, 4.431, 23.642], [2.309, 8.99, 13.445], [3.57, 8.233, 19.807], [2.682, 9.663, 21.917], [5.152, 3.033, 17.283], [9.284, 2.713, 14.023], [1.788, 3.736, 16.573], [5.077, 9.655, 21.264], [0.79, 0.93, 24.539], [9.204, 0.812, 19.802], [7.708, 6.03, 15.944], [7.176, 10.205, 20.136], [0.861, 5.029, 17.951], [1.829, 2.676, 23.69], [0.789, 7.924, 24.537], [4.356, 8.161, 15.036], [2.026, 9.434, 19.14], [2.786, 4.262, 20.069], [7.648, 2.632, 19.815], [2.562, 2.511, 21.831], [8.709, 2.634, 10.977], [9.272, -0.008, 15.57], [0.469, 2.232, 16.068], [5.441, 2.844, 13.833], [3.738, 6.424, 14.782], [9.745, 1.928, 12.55], [2.574, 0.223, 15.367], [3.555, 9.979, 17.803], [7.697, 4.694, 13.595], [1.037, 7.938, 20.234], [3.267, 4.994, 17.545], [10.286, 4.809, 15.662], [7.697, 8.637, 14.258], [3.962, 9.91, 14.129], [0.614, 0.493, 15.683], [10.452, 8.631, 12.414], [2.384, 2.29, 17.914], [4.936, 5.207, 15.581], [7.536, 8.646, 16.793], [3.411, 1.46, 10.05], [7.396, 2.841, 15.841], [9.176, 9.319, 17.201], [8.166, 8.805, 11.186], [8.463, 4.383, 15.559], [9.416, 9.332, 19.171]]}, "run_times": ["melt and quench of 2 cells with the learned potential PET-MAD, 64 runs (169 atoms): 2,236 to 5,344 s each on 4 vCPUs (AMD EPYC, Intel Xeon).", "r²SCAN relaxation, 127 runs (169 atoms): 127 to 1,087 s each on 16 vCPUs (AMD EPYC, Intel Xeon).", "HSE06 single point, 4 runs (169 atoms): 777 to 958 s each on 16 vCPUs (Intel Xeon)."]}